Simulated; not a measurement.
{"reaction": "TiHBr3 → TiBr2 + HBr", "what": "Reductive elimination of H–Br from tribromohydridotitanium, in the gas", "about": "Each species is calculated as one uncharged molecule in vacuum, in its lowest form found, whatever its form in a real solid, liquid or vapour. Molecules are chosen to fill series, and some have never been made.", "series": ["Reductive elimination of H–Br from MHBr3, in the gas", "Reductive elimination of H–X from TiHX3, in the gas"], "method": {"program": "The DFT code, in Gaussian basis sets, with all electrons and scalar relativity (X2C).", "structures": "Shapes, conformers and spins were searched with the learned potential OrbMol-v2. The lowest few of each spin were then relaxed in PBE0-D3(BJ), which also gave the harmonic vibrations. That used x2c-TZVPPall on C and H, and the energies' basis on other atoms.", "energies": "Single points on those structures, each with a search for lower electronic states, in x2c-TZVPPall (quadruple zeta from K on) with added diffuse functions, and with no counterpoise correction. Open shells are unrestricted, and so is a singlet where that lowers it. Each species has the spin that is lowest in ωB97M-V, which is the main method. ωB97M(2) is a double hybrid. Its second-order term can fail badly for a partly filled d shell, above all in the first row.", "CCSD(T)": "On restricted Hartree–Fock orbitals, in x2c-TZVPPall, plus MP2's change on going to x2c-QZVPPall with added diffuse functions. Hf to Hg instead have cc-pwCVTZ-PP and cc-pwCVQZ-PP, with core potentials. The valence is correlated, with any shells just under it, and the rest is frozen. It isn't extrapolated to a complete basis.", "thermal_terms": "An ideal gas at 1 bar, of rigid rotors with PBE0-D3(BJ)'s unscaled harmonic vibrations. The entropy of modes under about 100 cm⁻¹ is damped by Grimme's formula. Only one conformer counts, so entropies and free energies of floppy molecules are rough. All the methods share these terms, and the spin–orbit shift.", "charges_and_bond_orders": "Intrinsic charges and spin populations come from the DFT code's own form of intrinsic atomic orbitals, and bond orders are Wiberg–Mayer indices in similar orbitals.", "spin_orbit_coupling": "Only degenerate radicals' first-order lowering is counted, from their PBE0 orbitals, or for a free atom from the DFT code's built-in PBE atom."}, "check_against_measurements": "This reaction counts as unchecked, as the check had too few cases like it. On 16 measured enthalpies of reductive elimination (of H2, CH4, SiH4 or a halogen, mostly from groups 13 and 14), ωB97M-V is off by a mean of 11 kJ/mol (3.7%), and passes the marks that were set beforehand.", "check_of_the_search": "Of 139 random reactions that were searched again, with 2.5 times the effort and other random starts, 0 of 263 species and 2 of 32 saddles came out over 4 kJ/mol lower. The largest fall in a barrier was 41 kJ/mol (13%). The reaction enthalpies moved by a mean of 0.1 kJ/mol (0.04%). That leaves out 1 whose repeat hadn't ended.", "doubts": ["Some of these results are doubtful; see the notes after them."], "products_less_reactants": {"enthalpy_at_298_K_kJ_per_mol": {"ωB97M-V": 184.0, "PBE0-D3(BJ)": 204.1, "r²SCAN-D4": 248.2, "ωB97M(2)": 219.9, "CCSD(T)": 229.7}, "agreement": "The 5 values agree on its sign. They span 64 kJ/mol, or 35% of ωB97M-V's.", "its_parts_kJ_per_mol": {"ωB97M-V electronic energy": 185.2, "spin–orbit shift": -1.4, "PBE0-D3(BJ) zero-point energy": -4.9, "heating to 298 K": 5.1}, "PBE0-D3(BJ)_entropy_at_298_K_J_per_mol_K": 153, "ωB97M-V_Gibbs_energy_at_1_bar_kJ_per_mol": {"298 K": 138, "500 K": 107, "700 K": 77}, "D3(BJ)_dispersion's_part_of_PBE0's_value_kJ_per_mol": 10.9}, "barrier": {"path": "One step, in the reactant's spin, in which a hydrogen moves from the centre to the ligand, which leaves. No other mechanism was searched, and one may be faster. No saddle in the product's spin was searched, nor the crossing to it, so the real rate may be higher or lower by powers of ten.", "search": "It's the lowest found in 16 tries with the learned potential OrbMol-v2, refined in PBE0-D3(BJ). It was followed downhill to both sides in PBE0-D3(BJ) too.", "check_against_measurements": "This reaction counts as unchecked, as the check had too few cases like it. A check on 9 measured activation energies (of β-hydride elimination from alkyls of B, Al and Ga, and of the decay of SiH4, Si2H6 and GeH4) missed its marks, as only 5 gave a saddle in PBE0. With ωB97M-V added for such saddles, 9 of the same cases give one, and ωB97M-V is off by a mean of 10 kJ/mol (6.3%), and most on Si2H6, whose saddle lies under its products. Its changes between like molecules are 83% off, and too few are clear for a verdict.", "notes": ["The saddle is a singlet, and leads to products of that spin or to their complex. Reaching the triplet product needs a change of spin, and a saddle in that spin may lie lower."], "from_the_separate_reactants_to_the_saddle_without_tunnelling": {"enthalpy_at_298_K_kJ_per_mol": {"ωB97M-V": 188.1, "PBE0-D3(BJ)": 199.2, "r²SCAN-D4": 235.8, "ωB97M(2)": 229.5}, "agreement": "The 4 values agree on its sign. They span 48 kJ/mol, or 25% of ωB97M-V's.", "no_value": {"CCSD(T)": "A species has opposed spins, which this run wasn't set up to hold."}, "its_parts_kJ_per_mol": {"ωB97M-V electronic energy": 190.6, "spin–orbit shift": 0.0, "PBE0-D3(BJ) zero-point energy": -4.3, "heating to 298 K": 1.7}, "PBE0-D3(BJ)_entropy_at_298_K_J_per_mol_K": 26, "ωB97M-V_Gibbs_energy_at_1_bar_kJ_per_mol": {"298 K": 180, "500 K": 176, "700 K": 172}, "D3(BJ)_dispersion's_part_of_PBE0's_value_kJ_per_mol": 1.9}, "saddle_in_PBE0-D3(BJ)": {"imaginary_wavenumber_cm⁻¹": 492, "breaking": [{"bond": "Ti–H", "length_Å": 2.555, "order": 0.09}, {"bond": "Ti–Br", "length_Å": 2.651, "order": 0.4}], "forming": [{"bond": "Br–H", "length_Å": 1.452, "order": 0.87}], "moving_hydrogen's_intrinsic_charge_e": 0.18, "centre's_intrinsic_charge_e": 0.86, "atoms_Å": "Ti 0.000 0.000 0.000; H 0.743 0.129 -2.441; Br 1.503 1.368 1.247; Br 1.255 -1.164 -2.024; Br -2.320 -0.554 -0.047"}}, "rates": {"method": "Transition-state theory for this one path, with no tunnelling or recrossing. It's capped where the step or its reverse would outrun the collisions of hard spheres 5 Å across. No saddle in the product's spin was searched, nor the crossing to it, so the real rate may be higher or lower by powers of ten. It's the forward rate alone, in the high-pressure limit, so a small molecule at a reactor's pressure can be far slower, and a surface far faster. The rates aren't checked against measurements, and an error of 10 kJ/mol changes one 8-fold at 300 °C. The methods share their entropies, whose error can be tenfold too, and isn't in the spread.", "200 °C": {"log10_of_the_rate_per_s": {"ωB97M-V": -6.5, "PBE0-D3(BJ)": -7.7, "r²SCAN-D4": -11.8, "ωB97M(2)": -11.0}, "spread_across_methods_in_powers_of_ten": 5.3, "in_ωB97M-V": {"set_by": "the saddle", "ΔH_kJ_per_mol": 187, "log10_of_the_prefactor_of_exp(−ΔH/RT)_per_s": 14.2}}, "300 °C": {"log10_of_the_rate_per_s": {"ωB97M-V": -2.8, "PBE0-D3(BJ)": -3.8, "r²SCAN-D4": -7.2, "ωB97M(2)": -6.6}, "spread_across_methods_in_powers_of_ten": 4.4, "in_ωB97M-V": {"set_by": "the saddle", "ΔH_kJ_per_mol": 187, "log10_of_the_prefactor_of_exp(−ΔH/RT)_per_s": 14.2}}, "400 °C": {"log10_of_the_rate_per_s": {"ωB97M-V": -0.3, "PBE0-D3(BJ)": -1.1, "r²SCAN-D4": -4.0, "ωB97M(2)": -3.5}, "spread_across_methods_in_powers_of_ten": 3.7, "in_ωB97M-V": {"set_by": "the saddle", "ΔH_kJ_per_mol": 186, "log10_of_the_prefactor_of_exp(−ΔH/RT)_per_s": 14.2}}}, "species": [{"species": "TiHBr3", "name": "tribromohydridotitanium", "formula": "HBr3Ti", "spin": "singlet", "starts_relaxed": {"by the learned potential": 16, "by DFT, until clearly higher": 3}, "in_PBE0-D3(BJ)": {"bonds_to_the_centre": [{"ligand": "H", "count": 1, "distances_Å": {"Ti–H": 1.659}, "bond_order": 0.87, "relaxed_force_constant_N_per_m": 192, "ligand's_intrinsic_charge_e": -0.21}, {"ligand": "Br", "count": 3, "distances_Å": {"Ti–Br": 2.309}, "bond_order": 1.11, "relaxed_force_constant_N_per_m": 222, "ligand's_intrinsic_charge_e": -0.28}], "angles_degrees": {"Br–Ti–Br": [116], "Br–Ti–H": [102]}, "centre's_charge_e": {"intrinsic": 1.06, "Bader": 1.88}, "dipole_moment_D": 0.32, "highest_filled_level_eV": -8.8, "orbital_gap_eV": 5.4, "zero_point_energy_kJ_per_mol": 24.6, "entropy_at_298_K_J_per_mol_K": 365, "strongest_harmonic_infrared_bands_[cm⁻¹,km/mol]": [[259, 4], [376, 108], [518, 129], [1835, 112]], "atoms_Å": "Ti 0.000 0.000 0.000; H -0.196 1.140 -1.189; Br 1.183 1.172 1.600; Br 1.174 -1.651 -1.109; Br -2.186 -0.513 0.543"}}, {"species": "TiBr2", "name": "titanium dibromide", "formula": "Br2Ti", "spin": "triplet", "⟨S²⟩_in_ωB97M-V": 2.004, "spins_tried": ["singlet", "triplet"], "electronic_energies_of_other_low_spins_over_this_one_kJ_per_mol": {"broken-symmetry singlet (a mixture of spins, with ⟨S²⟩ = 1.00 in ωB97M-V)": {"ωB97M-V": 34.7, "PBE0-D3(BJ)": 40.1, "r²SCAN-D4": 45.2, "ωB97M(2)": 39.9}}, "starts_relaxed": {"by the learned potential": 18, "by DFT, until clearly higher": 6}, "in_PBE0-D3(BJ)": {"bonds_to_the_centre": [{"ligand": "Br", "count": 2, "distances_Å": {"Ti–Br": 2.381}, "bond_order": 0.85, "relaxed_force_constant_N_per_m": 181, "ligand's_intrinsic_charge_e": -0.5}], "angles_degrees": {"Br–Ti–Br": [180]}, "centre's_charge_e": {"intrinsic": 0.99, "Bader": 1.36}, "centre's_intrinsic_spin_population": 2.09, "dipole_moment_D": 0.0, "highest_filled_level_eV": -6.57, "orbital_gap_eV": 3.66, "zero_point_energy_kJ_per_mol": 3.8, "entropy_at_298_K_J_per_mol_K": 319, "strongest_harmonic_infrared_bands_[cm⁻¹,km/mol]": [[395, 161]], "atoms_Å": "Ti 0.000 0.000 0.000; Br -1.978 0.542 1.210; Br 1.977 -0.544 -1.210"}}, {"species": "HBr", "name": "hydrogen bromide", "formula": "HBr", "smiles": "Br", "spin": "singlet"}], "notes_on_the_results": {"doubts": ["ωB97M-V's reaction energy is 46 kJ/mol below CCSD(T)'s 231 (both electronic), so the main value is unsure.", "Without the double hybrid the functionals' values of the barrier still span 48 kJ/mol, and no CCSD(T) decides between them.", "In ωB97M-V, the saddle is a mixture of spins (⟨S²⟩ is 1.00, against 0.00 for a pure singlet), and its energy isn't corrected for that.", "The DFT code warned of the saddle in r²SCAN-D4 (changed spin), so that method's value is less sure."]}, "run_times": ["search over shapes, conformers and spins, with the learned potential OrbMol-v2, 3 runs (2 to 5 atoms): 9 to 13 s each on 4 vCPUs (AMD EPYC).", "PBE0-D3(BJ) relaxations and vibrations, in the DFT code, 3 runs (2 to 5 atoms): 6 to 1,253 s each on 4 vCPUs (AMD EPYC).", "single points in four functionals, with PBE0's charges and bond orders, in the DFT code, 5 runs (2 to 5 atoms): 10 to 404 s each on 4 vCPUs (AMD EPYC).", "CCSD(T) in a triple-zeta basis, and MP2 in a quadruple-zeta one, in the DFT code, 2 runs (5 atoms): 26 to 77 s each on 16 vCPUs (AMD EPYC).", "CCSD(T) in a triple-zeta basis, and MP2 in a quadruple-zeta one, in the DFT code (3 atoms): 114 s on 8 vCPUs (AMD EPYC).", "CCSD(T) in a triple-zeta basis, and MP2 in a quadruple-zeta one, in the DFT code (2 atoms): 3 s on 4 vCPUs (AMD EPYC).", "search for the saddle point, with the learned potential OrbMol-v2 (5 atoms): 53 s on 4 vCPUs (AMD EPYC).", "PBE0-D3(BJ) saddle search and vibrations, in the DFT code (5 atoms): 1,709 s on 4 vCPUs (AMD EPYC)."]}